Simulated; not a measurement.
{"material": "Tl(0001) on WB(110) (α-MoB structure)", "family": "metal films on borides", "design": {"metal": "Tl(0001)", "substrate": "WB(110)"}, "interface": "Tl(0001) on WB(110) (α-MoB structure)", "metal_structure": "hcp", "model": "A clean film on a clean face, at 0 K. It is strained to a common cell with at least six of its atoms to a layer, and never to a smaller one or a multiple of that, even where the two lattices match, so it usually meets the face at many different sites. The work of adhesion is the work to part them, or twice the metal's surface energy if that is less. The contact angle follows from it by the Young–Dupré equation.", "method": "r²SCAN+rVV10 with PAW at 450 eV, in the DFT code. The learned potential PET-MAD searched for the face's reconstruction and the film's placing, and DFT relaxed the lowest that it found, with the ceramic's lower half held and the film's outer layers rigid. There is no dipole correction. Each material's crystal and surface energy, and an insulator's band edges, were calculated once beforehand, and aren't among this design's timed runs.", "check_against_measurements": {"summary": "The work of adhesion was compared with published wetting, mostly read at second hand (Samsonov 1973, Passerone 2006 and 2007, and others). Nearly all is of liquid drops, whose works were divided by 0.78, the median ratio of the liquids' measured tensions to the calculated surface energies. On 18 pairs, changes were 1.21 J/m² off, against 1.36 for predicting none. All 18 were calculated to wet fully, though 13 were measured at over 90°, perhaps on oxidised faces. Each value is then twice the metal's surface energy, whatever the substrate. With one disputed pair, Cu on TiB₂, the method is no better than predicting no change. The height is unchecked. Those pairs are all on TiB₂, ZrB₂ and HfB₂, so the other borides are unchecked, as are films of Sb, Bi and compounds.", "properties": {"work of adhesion": {"bar": "missed, with an error in a change of 1.21 J/m² where at most 0.45 was allowed, and 55% of signs right where 80% were needed", "least_change_taken_as_resolved": "1.3 J/m²"}}}, "work_of_adhesion_J_per_m2": 0.94, "work_to_part_J_per_m2": 1.47, "work_to_part_before_sides_relax_J_per_m2": 1.69, "work_to_part_by_PET_MAD_J_per_m2": 1.15, "given_back_as_sides_relax_J_per_m2": {"film": 0.13, "ceramic": 0.09}, "contact_angle_degrees": 0, "metal_surface_energy_J_per_m2": 0.47, "ceramic_surface_energy_mean_of_both_faces_J_per_m2": 2.87, "first_layer_above_highest_ceramic_atom_angstrom": 2.3, "first_layer_to_nearest_ceramic_atom": {"Tl–W": {"least_angstrom": 2.9, "mean_angstrom": 3.12, "film_atoms": 14, "film_atoms_near_the_least": 10, "near_means_within_angstrom": 0.35}, "Tl–B": {"least_angstrom": 2.48, "mean_angstrom": 2.88, "film_atoms": 14, "film_atoms_near_the_least": 6, "near_means_within_angstrom": 0.35}}, "in_the_top_angstrom_of_a_cell_of_the_bare_face": "4 B and 2 W", "area_angstrom2": 149.0, "film_principal_strains": [0.055, -0.0429], "angle_as_laid_between_film_shortest_in_plane_bond_and_face_shortest_repeat_degrees": 20.9, "k_mesh": [3, 2, 1], "crystals": ["WB is indexed in I41/amd, with a = 3.124 Å, c = 16.869 Å, as DFT relaxed it. It started from the Crystallography Open Database's entry 9008954, which PET-MAD relaxed first."], "structure_relaxed_by_PET_MAD": {"cell_angstrom": [[2.238, -8.547, 0.0], [16.319, 4.273, 0.0], [0.0, 0.0, 29.63]], "elements": ["W", "W", "W", "W", "W", "W", "W", "W", "B", "B", "B", "B", "B", "B", "B", "B", "W", "W", "W", "W", "W", "W", "W", "W", "B", "B", "B", "B", "B", "B", "B", "B", "W", "W", "W", "W", "W", "W", "W", "W", "B", "B", "B", "B", "B", "B", "B", "B", "W", "W", "W", "W", "W", "W", "W", "W", "B", "B", "B", "B", "B", "B", "B", "B", "W", "W", "W", "W", "W", "W", "W", "W", "B", "B", "B", "B", "B", "B", "B", "B", "W", "W", "W", "W", "W", "W", "W", "W", "B", "B", "B", "B", "B", "B", "B", "B", "W", "W", "W", "W", "W", "W", "W", "W", "B", "B", "B", "B", "B", "B", "B", "B", "W", "W", "W", "W", "W", "W", "W", "W", "B", "B", "B", "B", "B", "B", "B", "B", "Tl", "Tl", "Tl", "Tl", "Tl", "Tl", "Tl", "Tl", "Tl", "Tl", "Tl", "Tl", "Tl", "Tl", "Tl", "Tl", "Tl", "Tl", "Tl", "Tl", "Tl", "Tl", "Tl", "Tl", "Tl", "Tl", "Tl", "Tl", "Tl", "Tl", "Tl", "Tl", "Tl", "Tl", "Tl", "Tl", "Tl", "Tl", "Tl", "Tl", "Tl", "Tl", "Tl", "Tl", "Tl", "Tl", "Tl", "Tl", "Tl", "Tl", "Tl", "Tl", "Tl", "Tl", "Tl", "Tl"], "positions_angstrom": [[1.665, -2.986, 5.686], [9.265, 1.287, 5.686], [2.784, -7.26, 5.686], [10.384, -2.986, 5.686], [8.176, -1.284, 5.686], [15.776, 2.989, 5.686], [9.295, -5.558, 5.686], [16.895, -1.284, 5.686], [8.089, -3.57, 5.5], [15.689, 0.703, 5.5], [6.97, 0.703, 5.5], [16.808, -3.57, 5.5], [1.752, -0.702, 5.501], [11.59, -4.975, 5.501], [2.871, -4.975, 5.501], [10.47, -0.702, 5.501], [4.306, -3.428, 6.635], [11.906, 0.845, 6.635], [5.425, -7.702, 6.635], [13.025, -3.428, 6.635], [5.532, -0.843, 6.636], [13.132, 3.43, 6.636], [6.651, -5.117, 6.636], [14.251, -0.843, 6.636], [6.571, -2.877, 6.113], [14.17, 1.396, 6.113], [5.452, 1.396, 6.113], [15.289, -2.877, 6.113], [3.274, -1.394, 6.105], [13.111, -5.667, 6.105], [4.392, -5.667, 6.105], [11.992, -1.394, 6.105], [1.104, -0.868, 7.755], [10.942, -5.141, 7.755], [2.223, -5.141, 7.755], [9.823, -0.868, 7.755], [8.733, -3.406, 7.755], [16.332, 0.868, 7.755], [7.614, 0.868, 7.755], [17.452, -3.406, 7.755], [7.474, -1.468, 7.761], [15.074, 2.806, 7.761], [8.594, -5.741, 7.761], [16.193, -1.468, 7.761], [2.363, -2.806, 7.761], [9.962, 1.467, 7.761], [3.482, -7.08, 7.761], [11.082, -2.806, 7.761], [3.774, -1.295, 8.805], [11.373, 2.978, 8.805], [4.893, -5.568, 8.805], [12.492, -1.295, 8.805], [6.064, -2.978, 8.805], [13.664, 1.295, 8.805], [4.945, 1.295, 8.805], [14.783, -2.978, 8.805], [6.17, -0.668, 8.805], [13.769, 3.606, 8.805], [7.288, -4.941, 8.805], [14.888, -0.668, 8.805], [3.668, -3.606, 8.805], [11.268, 0.668, 8.805], [2.549, 0.668, 8.805], [12.387, -3.606, 8.805], [1.703, -2.988, 9.962], [9.3, 1.288, 9.958], [2.82, -7.262, 9.966], [10.419, -2.986, 9.961], [8.137, -1.288, 9.961], [15.736, 2.99, 9.967], [9.257, -5.562, 9.958], [16.854, -1.284, 9.963], [8.033, -3.6, 9.972], [15.633, 0.68, 9.979], [6.913, 0.671, 9.972], [16.752, -3.597, 9.979], [1.806, -0.676, 9.976], [11.644, -4.944, 9.973], [2.923, -4.95, 9.977], [10.524, -0.672, 9.968], [4.361, -3.416, 10.986], [11.95, 0.871, 10.973], [5.479, -7.686, 10.988], [13.075, -3.402, 10.987], [5.483, -0.87, 10.987], [13.077, 3.415, 10.99], [6.603, -5.144, 10.972], [14.195, -0.855, 10.99], [6.729, -2.805, 11.005], [14.328, 1.48, 11.011], [5.613, 1.464, 11.002], [15.448, -2.79, 11.022], [3.109, -1.48, 11.019], [10.706, 2.81, 11.006], [4.225, -5.753, 11.014], [11.823, -1.468, 11.005], [1.159, -0.854, 12.138], [10.999, -5.122, 12.126], [2.275, -5.126, 12.135], [9.874, -0.847, 12.122], [8.68, -3.424, 12.126], [16.282, 0.862, 12.136], [7.557, 0.848, 12.128], [17.401, -3.417, 12.14], [7.582, -1.411, 12.486], [15.179, 2.87, 12.48], [8.717, -5.681, 12.469], [16.244, -1.414, 12.383], [2.3, -2.856, 12.399], [9.846, 1.413, 12.46], [3.398, -7.128, 12.438], [10.978, -2.859, 12.468], [3.823, -1.274, 13.116], [11.392, 3.007, 13.11], [4.927, -5.559, 13.107], [12.516, -1.259, 13.102], [6.038, -3.01, 13.102], [13.63, 1.289, 13.1], [7.167, -7.278, 13.101], [14.73, -2.994, 13.12], [6.139, -0.714, 13.207], [13.741, 3.581, 13.196], [7.255, -4.984, 13.161], [14.828, -0.688, 13.212], [3.725, -3.58, 13.205], [11.291, 0.712, 13.167], [4.823, -7.846, 13.201], [12.414, -3.553, 13.204], [5.902, -7.934, 15.81], [6.155, -13.739, 15.829], [4.134, -11.151, 15.225], [9.668, -7.759, 15.326], [7.638, -4.916, 15.667], [7.925, -10.627, 15.868], [13.538, -7.712, 15.721], [11.413, -4.979, 15.447], [11.73, -10.613, 15.086], [17.16, -7.411, 15.743], [15.129, -4.705, 15.782], [15.414, -10.557, 15.887], [18.719, -4.155, 15.103], [19.087, -10.098, 15.124], [6.181, -11.174, 18.558], [4.211, -8.461, 18.498], [4.507, -14.272, 18.533], [9.936, -10.874, 18.539], [7.969, -8.134, 18.527], [8.195, -13.914, 18.64], [13.493, -10.642, 18.547], [11.564, -7.879, 18.48], [11.88, -13.666, 18.513], [17.254, -10.308, 18.551], [15.258, -7.577, 18.644], [13.242, -4.83, 18.577], [18.931, -7.26, 18.489], [16.967, -4.515, 18.46], [6.208, -8.892, 21.372], [6.481, -14.692, 21.372], [4.516, -11.945, 21.372], [9.865, -8.587, 21.372], [7.9, -5.84, 21.372], [8.173, -11.64, 21.372], [13.522, -8.282, 21.372], [11.557, -5.535, 21.372], [11.83, -11.334, 21.372], [17.178, -7.977, 21.372], [15.213, -5.23, 21.372], [15.486, -11.029, 21.372], [18.87, -4.924, 21.372], [19.143, -10.724, 21.372], [6.299, -10.826, 24.13], [4.334, -8.078, 24.13], [4.607, -13.878, 24.13], [9.956, -10.52, 24.13], [7.991, -7.773, 24.13], [8.264, -13.573, 24.13], [13.612, -10.215, 24.13], [11.648, -7.468, 24.13], [11.921, -13.268, 24.13], [17.269, -9.91, 24.13], [15.304, -7.163, 24.13], [13.339, -4.416, 24.13], [18.961, -6.858, 24.13], [16.996, -4.11, 24.13]]}, "structure_relaxed_by_DFT": {"cell_angstrom": [[2.238, -8.547, 0.0], [16.319, 4.273, 0.0], [0.0, 0.0, 29.63]], "elements": ["W", "W", "W", "W", "W", "W", "W", "W", "B", "B", "B", "B", "B", "B", "B", "B", "W", "W", "W", "W", "W", "W", "W", "W", "B", "B", "B", "B", "B", "B", "B", "B", "W", "W", "W", "W", "W", "W", "W", "W", "B", "B", "B", "B", "B", "B", "B", "B", "W", "W", "W", "W", "W", "W", "W", "W", "B", "B", "B", "B", "B", "B", "B", "B", "W", "W", "W", "W", "W", "W", "W", "W", "B", "B", "B", "B", "B", "B", "B", "B", "W", "W", "W", "W", "W", "W", "W", "W", "B", "B", "B", "B", "B", "B", "B", "B", "W", "W", "W", "W", "W", "W", "W", "W", "B", "B", "B", "B", "B", "B", "B", "B", "W", "W", "W", "W", "W", "W", "W", "W", "B", "B", "B", "B", "B", "B", "B", "B", "Tl", "Tl", "Tl", "Tl", "Tl", "Tl", "Tl", "Tl", "Tl", "Tl", "Tl", "Tl", "Tl", "Tl", "Tl", "Tl", "Tl", "Tl", "Tl", "Tl", "Tl", "Tl", "Tl", "Tl", "Tl", "Tl", "Tl", "Tl", "Tl", "Tl", "Tl", "Tl", "Tl", "Tl", "Tl", "Tl", "Tl", "Tl", "Tl", "Tl", "Tl", "Tl", "Tl", "Tl", "Tl", "Tl", "Tl", "Tl", "Tl", "Tl", "Tl", "Tl", "Tl", "Tl", "Tl", "Tl"], "positions_angstrom": [[1.665, -2.986, 5.686], [9.265, 1.287, 5.686], [2.784, -7.26, 5.686], [10.384, -2.986, 5.686], [8.176, -1.284, 5.686], [15.776, 2.989, 5.686], [9.295, -5.558, 5.686], [16.895, -1.284, 5.686], [8.089, -3.57, 5.5], [15.689, 0.703, 5.5], [6.97, 0.703, 5.5], [16.808, -3.57, 5.5], [1.752, -0.702, 5.501], [11.59, -4.975, 5.501], [2.871, -4.975, 5.501], [10.47, -0.702, 5.501], [4.306, -3.428, 6.635], [11.906, 0.845, 6.635], [5.425, -7.702, 6.635], [13.025, -3.428, 6.635], [5.532, -0.843, 6.636], [13.132, 3.43, 6.636], [6.651, -5.117, 6.636], [14.251, -0.843, 6.636], [6.571, -2.877, 6.113], [14.17, 1.396, 6.113], [5.452, 1.396, 6.113], [15.289, -2.877, 6.113], [3.274, -1.394, 6.105], [13.111, -5.667, 6.105], [4.392, -5.667, 6.105], [11.992, -1.394, 6.105], [1.104, -0.868, 7.755], [10.942, -5.141, 7.755], [2.223, -5.141, 7.755], [9.823, -0.868, 7.755], [8.733, -3.406, 7.755], [16.332, 0.868, 7.755], [7.614, 0.868, 7.755], [17.452, -3.406, 7.755], [7.474, -1.468, 7.761], [15.074, 2.806, 7.761], [8.594, -5.741, 7.761], [16.193, -1.468, 7.761], [2.363, -2.806, 7.761], [9.962, 1.467, 7.761], [3.482, -7.08, 7.761], [11.082, -2.806, 7.761], [3.774, -1.295, 8.805], [11.373, 2.978, 8.805], [4.893, -5.568, 8.805], [12.492, -1.295, 8.805], [6.064, -2.978, 8.805], [13.664, 1.295, 8.805], [4.945, 1.295, 8.805], [14.783, -2.978, 8.805], [6.17, -0.668, 8.805], [13.769, 3.606, 8.805], [7.288, -4.941, 8.805], [14.888, -0.668, 8.805], [3.668, -3.606, 8.805], [11.268, 0.668, 8.805], [2.549, 0.668, 8.805], [12.387, -3.606, 8.805], [1.69, -2.989, 9.96], [9.286, 1.284, 9.952], [2.804, -7.267, 9.956], [10.409, -2.989, 9.956], [8.146, -1.284, 9.956], [15.752, 2.992, 9.955], [9.27, -5.558, 9.953], [16.866, -1.281, 9.958], [8.037, -3.596, 9.968], [15.638, 0.683, 9.972], [6.917, 0.677, 9.97], [16.755, -3.593, 9.975], [1.803, -0.681, 9.976], [11.64, -4.95, 9.97], [2.918, -4.956, 9.972], [10.518, -0.678, 9.968], [4.355, -3.412, 10.983], [11.954, 0.868, 10.971], [5.476, -7.689, 10.984], [13.074, -3.404, 10.982], [5.482, -0.869, 10.982], [13.081, 3.416, 10.981], [6.602, -5.143, 10.972], [14.199, -0.859, 10.982], [6.718, -2.804, 10.988], [14.315, 1.478, 10.989], [5.6, 1.471, 10.99], [15.44, -2.791, 11.001], [3.12, -1.48, 11.003], [10.719, 2.802, 10.991], [4.238, -5.753, 10.989], [11.835, -1.468, 10.985], [1.163, -0.837, 12.132], [11.001, -5.108, 12.117], [2.284, -5.111, 12.119], [9.882, -0.832, 12.11], [8.673, -3.441, 12.108], [16.269, 0.842, 12.119], [7.554, 0.834, 12.12], [17.396, -3.438, 12.128], [7.583, -1.43, 12.479], [15.198, 2.852, 12.507], [8.724, -5.694, 12.496], [16.271, -1.425, 12.411], [2.262, -2.857, 12.462], [9.832, 1.423, 12.497], [3.377, -7.116, 12.477], [10.97, -2.848, 12.482], [3.819, -1.286, 13.117], [11.397, 2.996, 13.106], [4.934, -5.56, 13.095], [12.524, -1.269, 13.098], [6.031, -3.004, 13.105], [13.627, 1.292, 13.098], [7.163, -7.268, 13.108], [14.73, -2.99, 13.112], [6.129, -0.712, 13.201], [13.736, 3.584, 13.188], [7.256, -4.97, 13.184], [14.832, -0.693, 13.202], [3.722, -3.585, 13.209], [11.296, 0.697, 13.18], [4.824, -7.849, 13.191], [12.426, -3.559, 13.197], [5.884, -8.007, 15.697], [6.134, -13.819, 15.809], [4.238, -11.066, 15.352], [9.744, -7.798, 15.244], [7.511, -5.074, 15.651], [7.955, -10.648, 15.839], [13.566, -7.684, 15.659], [11.349, -4.975, 15.326], [11.692, -10.671, 15.032], [17.23, -7.342, 15.717], [15.104, -4.729, 15.682], [15.506, -10.493, 15.817], [18.628, -4.203, 15.1], [19.115, -10.061, 15.14], [6.124, -11.118, 18.426], [4.156, -8.333, 18.324], [4.38, -14.19, 18.411], [9.982, -10.841, 18.438], [7.971, -8.069, 18.385], [8.143, -13.834, 18.554], [13.434, -10.531, 18.395], [11.535, -7.793, 18.335], [11.866, -13.631, 18.353], [17.24, -10.14, 18.42], [15.226, -7.439, 18.526], [13.176, -4.704, 18.422], [18.93, -7.08, 18.428], [16.911, -4.392, 18.305], [6.218, -8.945, 21.148], [6.492, -14.744, 21.148], [4.527, -11.997, 21.148], [9.875, -8.639, 21.148], [7.91, -5.892, 21.148], [8.183, -11.692, 21.148], [13.532, -8.334, 21.148], [11.567, -5.587, 21.148], [11.84, -11.387, 21.148], [17.188, -8.029, 21.148], [15.224, -5.282, 21.148], [15.497, -11.081, 21.148], [18.88, -4.977, 21.148], [19.153, -10.776, 21.148], [6.309, -10.878, 23.907], [4.344, -8.131, 23.907], [4.618, -13.93, 23.907], [9.966, -10.573, 23.907], [8.001, -7.826, 23.907], [8.274, -13.625, 23.907], [13.623, -10.267, 23.907], [11.658, -7.52, 23.907], [11.931, -13.32, 23.907], [17.28, -9.962, 23.907], [15.315, -7.215, 23.907], [13.35, -4.468, 23.907], [18.971, -6.91, 23.907], [17.006, -4.163, 23.907]]}, "work_of_adhesion_is_capped": "The calculated work to part is larger than the metal's own work of cohesion, so the work of adhesion is the latter. The work to part is the interface's, and a margin of under about 0.1 J/m² doesn't settle which would break first.", "run_times": ["search of a film's placings with PET-MAD (184 atoms): 146 s on 16 vCPUs (AMD EPYC).", "r²SCAN+rVV10 relaxation of a slab, 5 runs (56 to 184 atoms): 177 to 438 s each on 16 vCPUs (AMD EPYC, Intel Xeon)."]}